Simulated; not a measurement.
{"formula": "Ni3S2", "space_group": "R32", "property": "sound speeds, the Debye temperature, and rough estimates of the thermal conductivity", "method": {"name": "Christoffel's equation for sound, starting from the crystal as relaxed in OFR2", "program": "VASP 6.6.1", "run_in": "OFR2", "by_quantity": ["Debye temperature, longitudinal speed of sound, transverse speed of sound: OFR2, from the elastic constants"], "in_general": "The elastic constants, from strained cells in the ground state's own method, give the speeds and the Debye temperature. Cahill's model gives the conductivity of a glass, and Slack's formula a rough one for the crystal, with no scattering calculated and the anharmonicity guessed from Poisson's ratio. In our test on 51 measured crystals, with r²SCAN's elastic constants, Slack's was typically off by a factor of 2.6, either way. The ground state's own program gives the stresses. Our own scripts fit the elastic constants to them, and apply the published formulas."}, "structure": {"cell": {"a": 5.668, "c": 7.01}, "sites": [["Ni", "9d", 0.7459, 0, 0], ["S", "6c", 0, 0, 0.2485]], "relaxed_in": "OFR2", "starting_structure": "a measured one from the Crystallography Open Database"}, "values": {"longitudinal_sound_speed_of_a_polycrystal_in_km/s": 6.03, "shear_sound_speed_of_a_polycrystal_in_km/s": 3.17, "Debye_mean_of_the_sound_speeds_in_km/s": 3.53, "highest_sound_speed_in_any_direction_in_km/s": 6.23, "lowest_sound_speed_in_any_direction_in_km/s": 2.91, "acoustic_impedance_of_a_polycrystal_in_MRayl": 37.0, "Debye_temperature_from_the_elastic_constants_in_K": 447, "least_lattice_thermal_conductivity_at_300_K_by_Cahill's_model_in_W/(m_K)": 1.07, "lattice_thermal_conductivity_at_300_K_by_Slack's_formula_in_W/(m_K)": null}, "notes_on_the_results": {"notes": ["Sound, from the elastic constants by VASP's OFR2: in a polycrystal 6.03 km/s lengthwise and 3.17 in shear, from a bulk modulus of 141 GPa, a shear modulus of 61.6 GPa and a density of 6.14 g/cm³. Its acoustic impedance is 37.0 MRayl.", "The three waves' speeds in km/s are 6.19, 3.18 and 2.91 along a; 6.23, 3.06 and 3.06 along c. Over all directions they range from 2.91 to 6.23.", "Debye temperature: 447 K, from a mean speed of 3.53 km/s, which is over the single crystal's directions and weights the slowest waves most.", "Cahill's model gives 1.07 W/(m K) at 300 K for the conductivity that its lattice would have as a glass, which is roughly the least that it could have.", "In OFR2 it is a metal, whose electrons carry and scatter heat, so Slack's estimate is left out."]}, "run_times": {"this_calculation": ["The learned potential PET-OMat, finite-difference Hessian to precondition DFT's relaxation, 4 runs (5 atoms): 11 to 12 s each on 4 vCPUs (AMD EPYC), summing to 45 s.", "VASP, OFR2 relaxation in a fixed cell for the elastic constants, 4 runs (5 atoms, 17×17×17 k-mesh, 3 steps): 14 to 23 min each on 32 vCPUs, summing to 74 min.", "Together these used 40 vCPU-hours."]}}